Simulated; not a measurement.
{"film": "amorphous In–Ga–Zn oxide (In:Ga:Zn = 1:2:1)", "atoms_in_a_cell": {"In": 18, "Ga": 36, "Zn": 18, "O": 99}, "method": "Plane-wave PAW calculations in our DFT code, on periodic amorphous cells of about 72 metal atoms, which a learned potential quenched and r²SCAN relaxed. The other methods are single points there, and the nuclei are at rest. DD-PBE0 has 1/ε∞ of exact exchange, and HISS is a double range-separated hybrid. DD-RSH-CAM has Thomas and Fermi's range here, counting the d shells, which isn't fitted to ε(q) as the published method's is. In the gaps that share is 0.287 and that range 1.29 Å⁻¹, while for ε∞ DD-PBE0's share is 1.11 over r²SCAN's ε∞ of the cell. The structures are from the one k-point (¼, ¼, ¼), and the levels and masses from a 2×2×2 mesh that includes Γ. Permittivities are by perturbation theory, with the field on a shifted 2×2×2 mesh. The middle of the smooth cutoff is at 540 eV, or 510 in the hybrids and 570 in TASK, and the ageing's trials were at 330.", "film's_making": "The film is modelled by 8 cubic, periodic and stoichiometric cells of 171 atoms, with no surface and no hydrogen of their own. A learned potential cooled each from a melt, at 10 K/ps from 1,900 to 700 K, at no pressure. r²SCAN relaxed the cells to zero pressure, though a cube keeps a shear stress of about 1 GPa, and aged them: it put a vacancy (neutral, and +2) or a proton at each O, or a hydride beside each metal atom, relaxed, undid that and relaxed again, and kept any form that was over 0.04 eV lower with no O–O or metal–metal bond. A wider search can still find lower ones. A sputtered or ALD film isn't made so, and its structure may differ.", "definitions": "The gap is from the highest filled level to the lowest empty one. The former is a localised tail state, so it isn't a Tauc gap. An edge's zero is the electrostatic potential within 0.5 Å of the O nuclei, less the free atom's, as a mean. It depends on the PAW datasets, so only changes between films in one method mean anything. Those aren't band offsets, since the zero moves with O's neighbours, as a core level does. The mass is the mean of three at the conduction band's minimum, with no carriers. The ions' part is harmonic and at fixed strain, and one soft mode can raise it greatly, so a film's is its cells' median. A metal atom is bonded to each O within 2.65 Å for In, 2.4 for Ga and 2.5 for Zn. The number of atoms that a state is spread over is the inverse of the sum of their shares' squares. Bragg strength is the mean of the three largest |⟨exp(ik·r)⟩|², and crystal-like atoms are counted by Steinhardt's q₆, each for the more ordered of the cations and the anions. A cell that passed 0.35 or 25% was dropped.", "known_errors": "In one cell of InGaZnO₄, Γ alone gave gaps within 0.05 eV (1.1%) of this mesh's in r²SCAN, TASK, HSE06, PBE0, DD-RSH-CAM and G₀W₀, and finer meshes raised r²SCAN's ε∞ by 0.4%. G₀W₀'s gap there, at Γ, was 21% wider from HSE06 than from r²SCAN. Before any ageing, eight cells of InGaZnO₄ that were three times as large had mean gaps at Γ 11 ± 4% narrower in r²SCAN and 7 ± 2% in HSE06 than eight of this size (with standard errors). So the gap isn't converged in size, probably since a larger cell holds a deeper tail state. In r²SCAN those cells were 1.3 ± 0.8% denser, and their mean bonds 0.1 to 0.2% longer. For ten cells drawn at random across the films, r²SCAN in VASP (at 600 eV, with its own PAW datasets) gave gaps at Γ 1.2 to 2.7% narrower than our DFT code's, and pressures of 0.8 to 1.1 GPa, which our DFT code's stiffnesses turn into 0.8 to 1.2% more volume. With harder datasets, at 750 eV and Γ alone, one of them had −0.6 GPa.", "lab_check": "Against measured films, r²SCAN's densities of InGaZnO₄, In₂O₃ and Ga₂O₃ were 2.3% off and the peaks of six bond lengths 0.9% (root mean squares), within our bars of 5 and 2%. Ten measured gaps, of eight compositions from In:Ga:Zn 1:0:1 to Ga₂O₃, were compared with the nearest of ours. On average HSE06's were 21% too narrow, which misses our bar of 15%, r²SCAN's 56%, TASK's 25% and those of G₀W₀ on r²SCAN 6%, while HISS's were 8% too wide, DD-PBE0's 9% and DD-RSH-CAM's 34%. A measured gap is an extrapolated onset, which leaves out the tail states that set these. HSE06's changes with composition were off by 18% of the measured changes (0.14 eV), within our bar of 50%. With no bar set, for InGaZnO₄ and Ga₂O₃ the root of DD-PBE0's ε∞ was 3 to 5% under the refractive index at 620 to 980 nm, and that ε∞ with the ions' part was 1 and 10% over the static permittivity. The masses and edges weren't checked.", "cell": 6, "structure_in_r²SCAN": {"cube's_side_Å": 13.0226, "positions_Å": ["In 12.813 2.032 9.732", "In 5.944 10.825 1.776", "In 3.299 0.842 5.931", "In 6.829 2.650 5.003", "In 2.179 7.309 7.975", "In 9.253 12.240 12.345", "In 9.125 3.216 2.097", "In 8.941 2.588 10.537", "In 12.351 12.191 1.613", "In 2.617 7.749 4.873", "In 9.713 4.841 4.760", "In 4.613 12.723 12.541", "In 12.871 5.232 8.767", "In 2.655 10.611 7.103", "In 1.610 5.561 2.195", "In 9.758 11.548 5.479", "In 0.766 9.007 10.078", "In 5.544 4.423 2.069", "Ga 6.946 0.991 7.604", "Ga 10.240 6.808 7.290", "Ga 8.475 9.674 2.932", "Ga 1.136 0.743 3.572", "Ga 11.469 6.085 2.351", "Ga 5.012 8.461 7.842", "Ga 3.899 7.913 10.940", "Ga 4.956 5.106 5.198", "Ga 12.020 6.696 11.701", "Ga 0.352 10.839 4.492", "Ga 12.901 0.059 6.621", "Ga 10.905 9.157 1.022", "Ga 9.824 8.809 11.206", "Ga 9.664 5.395 10.046", "Ga 5.962 12.448 5.117", "Ga 3.929 2.661 12.994", "Ga 2.635 4.545 9.824", "Ga 10.979 1.337 4.255", "Ga 7.821 8.055 9.005", "Ga 8.220 0.055 2.867", "Ga 6.002 7.410 0.568", "Ga 3.136 2.787 2.937", "Ga 10.188 9.800 8.155", "Ga 6.762 9.684 11.727", "Ga 4.629 10.840 9.727", "Ga 1.318 12.147 9.357", "Ga 3.522 5.604 12.592", "Ga 9.448 2.867 7.536", "Ga 11.415 1.646 12.665", "Ga 10.440 12.935 8.791", "Ga 5.548 2.740 10.400", "Ga 5.669 7.812 3.634", "Ga 7.077 4.639 12.429", "Ga 1.504 8.209 12.949", "Ga 1.342 0.613 12.309", "Ga 2.231 4.312 6.370", "Zn 9.019 6.877 0.695", "Zn 4.882 3.277 7.745", "Zn 11.585 11.006 10.960", "Zn 7.092 6.125 6.602", "Zn 0.253 8.600 2.732", "Zn 7.189 10.924 7.532", "Zn 10.700 4.543 12.900", "Zn 7.056 12.749 10.425", "Zn 3.757 10.598 4.304", "Zn 12.863 8.704 6.590", "Zn 12.910 6.006 5.237", "Zn 2.218 11.004 1.131", "Zn 0.744 3.906 12.280", "Zn 7.068 1.550 0.291", "Zn 12.260 3.154 6.303", "Zn 10.777 8.378 4.665", "Zn 12.426 2.905 2.317", "Zn 5.044 0.646 2.659", "O 9.499 9.759 4.448", "O 0.731 7.028 9.462", "O 4.086 11.870 5.970", "O 1.150 7.013 3.561", "O 7.376 6.408 12.861", "O 11.043 2.177 10.961", "O 5.623 1.011 6.186", "O 7.352 12.543 8.563", "O 9.642 0.067 4.098", "O 8.108 0.980 11.636", "O 6.024 13.004 1.049", "O 3.316 4.603 2.698", "O 8.089 3.931 3.836", "O 5.470 10.216 8.169", "O 9.139 4.020 8.962", "O 5.933 6.681 5.044", "O 12.437 3.290 8.204", "O 3.840 7.847 9.110", "O 6.098 2.081 8.787", "O 1.074 9.358 7.945", "O 10.161 11.541 7.537", "O 10.374 10.133 12.450", "O 8.069 11.354 2.197", "O 0.636 4.210 5.506", "O 6.771 0.789 3.815", "O 1.231 0.783 5.401", "O 11.111 6.432 4.203", "O 4.058 8.700 3.740", "O 11.652 10.380 2.130", "O 10.392 3.749 6.316", "O 5.130 11.726 3.544", "O 9.898 5.379 1.635", "O 6.022 4.393 6.571", "O 9.454 1.439 8.721", "O 5.732 6.591 2.200", "O 12.233 0.302 8.478", "O 1.995 10.166 5.078", "O 9.284 8.541 1.720", "O 7.481 11.347 11.807", "O 11.434 5.774 10.197", "O 8.009 8.634 10.777", "O 10.895 9.344 9.794", "O 3.018 0.993 12.871", "O 1.048 11.915 3.071", "O 3.180 5.964 10.824", "O 6.520 9.182 0.448", "O 2.901 11.049 9.220", "O 3.270 5.654 5.560", "O 4.554 7.245 12.534", "O 12.146 11.692 5.563", "O 4.085 3.485 9.578", "O 9.248 6.866 8.935", "O 10.876 8.601 6.877", "O 2.611 3.918 12.814", "O 11.946 7.672 1.572", "O 0.207 2.005 12.709", "O 8.623 1.221 1.547", "O 10.269 7.329 12.180", "O 5.295 3.707 4.033", "O 3.619 8.593 6.649", "O 10.172 12.151 10.421", "O 12.581 9.137 4.542", "O 4.555 2.432 1.714", "O 2.085 5.105 8.084", "O 12.462 5.254 12.727", "O 2.407 8.859 11.464", "O 12.906 8.266 11.948", "O 11.625 1.323 5.953", "O 1.452 12.398 7.525", "O 1.084 7.240 6.209", "O 8.389 9.480 8.041", "O 8.060 2.068 6.570", "O 6.457 7.340 8.036", "O 11.845 6.037 7.092", "O 12.759 4.799 2.451", "O 5.128 12.363 10.591", "O 11.021 12.943 0.129", "O 8.924 6.323 6.097", "O 6.999 3.741 10.853", "O 7.326 3.573 0.945", "O 0.305 10.989 10.358", "O 10.892 2.884 0.874", "O 5.192 9.427 10.822", "O 1.370 2.321 2.624", "O 1.257 0.640 10.437", "O 12.261 0.867 2.949", "O 2.089 6.529 0.445", "O 0.985 3.846 10.327", "O 5.111 4.585 12.985", "O 7.505 11.667 5.769", "O 6.717 9.228 3.183", "O 0.898 12.141 0.233", "O 1.450 9.287 1.387", "O 3.455 1.161 3.817", "O 5.325 1.859 12.010", "O 10.708 3.054 3.602", "O 9.223 4.566 11.677", "O 4.073 11.111 0.758", "O 3.320 2.835 6.618"], "greatest_shear_stress_from_being_held_cubic_GPa": 0.9}, "network_in_r²SCAN": {"percent_of_atoms_by_their_number_of_bonds": {"In": {"4": 6, "5": 44, "6": 50}, "Ga": {"4": 81, "5": 19}, "Zn": {"4": 72, "5": 28}, "O": {"3": 71, "4": 29}}, "bonds'_quartiles_Å": {"In–O": [2.098, 2.155, 2.246], "Ga–O": [1.831, 1.854, 1.89], "Zn–O": [1.945, 1.994, 2.074]}, "percent_of_linked_polyhedra_that_share": {"a corner": 85, "an edge": 15, "a face": 0}, "radius_of_a_cell's_widest_void_to_the_nuclei_Å": 2.8, "Bragg_strength": 0.17, "percent_of_crystal-like_atoms": 1, "mean_Bader_charges_e": {"In": 1.95, "Ga": 1.95, "Zn": 1.33, "O": -1.3}}, "edge_states_in_HSE06": {"highest_filled": {"atoms_that_it_is_spread_over": 7, "percent_on": {"In": 2, "Ga": 2, "Zn": 4, "O": 93}}, "lowest_empty": {"atoms_that_it_is_spread_over": 146, "percent_on": {"In": 18, "Ga": 19, "Zn": 11, "O": 51}}}, "warnings_on_these_values": ["permittivities: soft_polar_mode"], "values": {"gap, in eV": {"r²SCAN": 1.63, "TASK": 2.7, "HSE06": 2.75, "HISS": 3.72, "DD-PBE0": 3.81, "DD-RSH-CAM": 4.58, "G₀W₀ on r²SCAN": 3.23}, "valence edge against a reference at the O atoms, in eV": {"r²SCAN": -10.19, "TASK": -10.72, "HSE06": -10.99, "HISS": -12.05, "DD-PBE0": -11.68, "DD-RSH-CAM": -12.45}, "conduction edge against a reference at the O atoms, in eV": {"r²SCAN": -8.56, "TASK": -8.02, "HSE06": -8.25, "HISS": -8.33, "DD-PBE0": -7.86, "DD-RSH-CAM": -7.88}, "electron's effective mass, in m₀": {"r²SCAN": 0.256, "TASK": 0.313, "HSE06": 0.279}, "optical permittivity ε∞": {"r²SCAN": 3.79, "DD-PBE0": 3.41}, "ions' part of the static permittivity": {"r²SCAN": 8.3}, "density, in g/cm³": {"r²SCAN": 5.52}, "mean In–O bond, in Å": {"r²SCAN": 2.178}, "mean Ga–O bond, in Å": {"r²SCAN": 1.876}, "mean Zn–O bond, in Å": {"r²SCAN": 2.019}, "mean number of bonds of In": {"r²SCAN": 5.44}, "mean number of bonds of Ga": {"r²SCAN": 4.19}, "mean number of bonds of Zn": {"r²SCAN": 4.28}, "mean number of bonds of O": {"r²SCAN": 3.29}}, "ageing_in_r²SCAN": {"trials": 369, "of_which_lowered_the_cell": 0, "lower_forms_taken": 0, "each_cell's_fall_in_energy_eV": [0.0], "like_trials_afterwards_at_random_sites": 24, "falls_of_over_0.04_eV_in_those": []}, "note_on_the_runs": "A run of the ageing, or of its test, holds dozens to hundreds of relaxations, of which only the longest gives the steps and atoms below. A figure in a warning there is one run's.", "run_times": ["anneals by molecular dynamics, and relaxations with a learned potential, and not DFT, 7 runs (171 atoms): 134 to 1,201 s each on one shared H100.", "r²SCAN relaxation of the atoms and the volume, in our DFT code (171 atoms): 9 s on one H200.", "r²SCAN relaxations that age the cell, in our DFT code, 2 runs (170 to 172 atoms): 201 to 1,216 s each on one H200.", "permittivities by perturbation theory, in r²SCAN and then DD-PBE0, in our DFT code (171 atoms): 186 s on one H200.", "single points in r²SCAN, TASK, HSE06, HISS, DD-PBE0, DD-RSH-CAM, with the search for lower states, in our DFT code (171 atoms): 191 s on one H200.", "G₀W₀ on r²SCAN, in our DFT code (171 atoms): 56 s on one H200.", "effective masses by perturbation theory, in r²SCAN, TASK and HSE06, in our DFT code (171 atoms): 22 s on one H200.", "r²SCAN relaxations that test the cell's ageing, in our DFT code (170 atoms): 98 s on one H200."]}